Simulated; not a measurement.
{"material": "LaGe on InAs(001)", "family": "metallic compounds on III–V and II–VI semiconductors", "design": {"semiconductor": "InAs", "face": "(001)", "contact": "LaGe"}, "name": "LaGe on InAs(001)", "semiconductor": "InAs", "semiconductor_face": "(001)", "contact": "LaGe", "contact_structure": "relaxed from COD 7222537", "contact_space_group": "Cmcm", "spin": "none, so any magnetic order is left out", "terminating_element": null, "segregated_element": null, "method": "Periodic cells of alternating semiconductor and contact, each with two interfaces and its own orientation of the contact, which takes the strain. The learned potential PET-MAD chose each cell's endings and arrangement. Our DFT code then relaxed all but the semiconductor's middle in r²SCAN (PAW, 480 eV). A barrier joins r²SCAN's Fermi level to the bulk's HSE06 band edges through the electrostatic potential in that middle, with spin–orbit coupling in the valence edge. It and the interface energy are means of the cell's two interfaces. The interface energy is against the bulk semiconductor and the strained contact, whose strain energy is the learned potential's, at the chemical potentials given, which are in the middle of any range that is left free, and against the pure element for any added atoms. That with no reservoir has each cell at the potentials that favour it least, of those that the two crystals allow. A relaxation has settled once its forces are under 0.12 eV/Å and the next step promises under 0.03 eV, or once they are under 0.35 eV/Å and two steps have gained under 0.03 eV.", "check_against_measurements": {"summary": "This method failed its comparison with measurements on such contacts. Against 47 published barriers of cleanly laid contacts on III–V crystals, nearly all pure metals and two on an antimony-covered face, it was 0.30 eV off (root mean square), and 0.19 eV too low on average. The difference between two contacts on one crystal was 0.22 eV off, which is worse than the 0.17 eV of predicting none, though the difference between two semiconductors under one metal did beat that. These compounds, the ordered alloys and interface energies are unchecked. So these values are this method's, and aren't known to be a real contact's.", "properties": {}}, "notes": ["arsenic's chemical potential is against its layers as r²SCAN relaxed them, which lie much further apart than in grey arsenic", "every interface is clean and at 0 K; the search lets the outer 3 to 4 Å of each crystal mix, which for a reactive metal can take up most or all of the contact, as that may be only 11 Å thick", "the search is short and can miss the lowest arrangement, and the barriers have no image lowering or band bending", "the k-mesh is shifted to leave out the zone's centre, so states at a band's very edge aren't sampled; a negative barrier means that the Fermi level lies in the band, and its size is rough", "VASP supplied the band edges' small steps from the k-mesh to the true extrema, and the spin–orbit shift"], "caution": "Some of these results are doubtful; see the notes after them.", "electron_barrier_eV": -0.74, "hole_barrier_eV": 0.99, "hse06_band_gap_eV": 0.25, "interface_energy_J_per_m2": -0.58, "interface_energy_with_no_reservoir_J_per_m2": 0.36, "values_are": "means over the cells", "cells_without_a_result": 0, "barrier_standard_error_eV": 0.16, "barrier_standard_error_is": "from the difference between a cell's two interfaces", "chemical_potentials_against_the_elements_eV": {"In": -0.39, "As": -0.39, "La": -0.95, "Ge": -0.95}, "cells": [{"contact_face": "(110)", "contact_strains_percent": [0.8, -6.5], "area_angstrom2": 93.3, "formula": "As45Ge24In39La33", "electron_barrier_eV": -0.68, "hole_barrier_eV": 0.93, "interface_energy_J_per_m2": -0.74, "rough_electron_barriers_at_the_semiconductors_upper_and_lower_faces_from_the_field_in_its_middle_eV": [-0.9, -0.47], "k_mesh": [4, 4, 1], "largest_force_eV_per_angstrom": 0.056, "relaxation_settled": true, "thickest_mixed_layer_angstrom": 3.7, "contact_atoms": 57, "contact_atoms_over_3.6_angstrom_from_the_semiconductors": 34, "structure_from_the_learned_potential": {"lattice_angstrom": [[4.319, 8.638, 0.0], [-8.638, 4.319, 0.0], [-2.617, 1.403, 41.961]], "species": ["Ge", "Ge", "Ge", "Ge", "La", "La", "La", "In", "La", "La", "As", "As", "As", "La", "As", "As", "In", "La", "La", "In", "La", "In", "As", "As", "As", "As", "In", "In", "In", "In", "In", "As", "As", "As", "As", "As", "In", "In", "In", "In", "In", "As", "As", "As", "As", "As", "In", "In", "In", "In", "In", "As", "As", "As", "As", "As", "In", "In", "In", "In", "In", "As", "As", "As", "As", "As", "In", "In", "In", "In", "In", "As", "As", "As", "As", "As", "In", "In", "In", "In", "In", "As", "As", "As", "As", "As", "In", "In", "In", "In", "In", "La", "La", "As", "As", "As", "As", "As", "La", "La", "La", "As", "La", "La", "La", "Ge", "Ge", "Ge", "Ge", "Ge", "Ge", "Ge", "Ge", "La", "La", "La", "La", "La", "La", "La", "La", "Ge", "Ge", "Ge", "Ge", "Ge", "Ge", "Ge", "Ge", "La", "La", "La", "La", "La", "La", "La", "La", "Ge", "Ge", "Ge", "Ge"], "cartesian_positions_angstrom": [[-4.753, 8.357, -16.903], [-2.695, 1.639, -16.796], [1.338, 3.069, -16.812], [-0.843, 9.457, -16.463], [-2.269, 6.692, -15.856], [-0.019, 0.49, -15.488], [-4.302, 3.461, -14.899], [-5.467, 6.529, -14.903], [-3.395, 9.768, -14.451], [0.562, 4.815, -14.308], [2.63, 6.99, -14.184], [-1.505, 2.655, -13.57], [-6.792, 4.22, -13.31], [0.734, 8.856, -13.313], [-1.696, 7.12, -12.998], [-5.826, 8.059, -12.776], [-1.482, 11.107, -11.561], [-4.199, 5.921, -11.634], [0.519, 2.028, -11.343], [-2.862, 2.695, -11.224], [-5.06, 10.733, -11.293], [-2.144, 8.504, -10.607], [2.289, 8.904, -10.228], [1.954, 4.32, -9.95], [-2.158, 4.713, -9.754], [-6.359, 4.406, -9.794], [-0.026, 8.614, -8.683], [-4.394, 8.469, -8.598], [0.003, -0.02, -8.323], [0.003, 4.411, -8.21], [-4.251, 4.26, -8.151], [0.009, 10.64, -6.888], [-4.318, 6.517, -6.834], [-4.329, 10.678, -6.984], [-0.01, 2.151, -6.858], [0.012, 6.623, -6.863], [2.16, 6.478, -5.344], [-2.16, 2.16, -5.344], [-2.16, 6.478, -5.344], [-2.16, 10.797, -5.344], [-6.478, 6.478, -5.344], [2.16, 8.638, -3.818], [-2.16, 4.319, -3.818], [-2.16, 8.638, -3.818], [-6.478, 4.319, -3.818], [2.16, 4.319, -3.818], [-4.319, 8.638, -2.29], [0.0, 0.0, -2.29], [0.0, 4.319, -2.29], [0.0, 8.638, -2.29], [-4.319, 4.319, -2.29], [-4.319, 10.797, -0.764], [0.0, 2.16, -0.764], [0.0, 6.478, -0.764], [-4.319, 2.16, -0.764], [-4.319, 6.478, -0.764], [-2.16, 6.478, 0.764], [-2.16, 10.797, 0.764], [-6.478, 6.478, 0.764], [2.16, 6.478, 0.764], [-2.16, 2.16, 0.764], [-2.16, 8.638, 2.29], [-6.478, 4.319, 2.29], [2.16, 4.319, 2.29], [2.16, 8.638, 2.29], [-2.16, 4.319, 2.29], [0.0, 4.319, 3.818], [0.0, 8.638, 3.818], [-4.319, 4.319, 3.818], [-4.319, 8.638, 3.818], [4.319, 8.638, 3.818], [0.0, 6.478, 5.344], [-4.319, 2.16, 5.344], [-4.319, 6.478, 5.344], [-4.319, 10.797, 5.344], [0.0, 2.16, 5.344], [-6.457, 6.517, 6.847], [2.114, 6.464, 6.884], [-2.165, 2.2, 6.832], [-2.159, 6.54, 6.823], [-2.136, 10.847, 6.87], [2.113, 8.684, 8.388], [2.013, 4.255, 8.487], [-2.053, 8.628, 8.48], [-2.344, 4.418, 8.472], [-6.442, 4.38, 8.514], [-4.352, 9.468, 9.558], [-0.349, 3.13, 9.656], [-4.374, 12.33, 9.752], [0.126, 9.377, 9.99], [-4.382, 3.57, 10.055], [-1.957, 6.453, 10.886], [-6.357, 6.518, 11.103], [-3.826, 8.501, 11.964], [0.271, 4.657, 11.993], [-8.424, 4.483, 12.269], [0.428, 8.298, 12.432], [-4.144, 4.61, 12.508], [2.894, 6.344, 12.768], [-1.758, 2.432, 13.34], [-1.563, 10.129, 13.475], [1.207, 3.442, 13.966], [-4.41, 7.173, 14.43], [-0.457, 6.344, 14.679], [-7.058, 4.604, 14.804], [-3.939, 10.355, 15.594], [-4.314, 2.986, 15.769], [2.206, 5.139, 15.753], [-1.918, 3.894, 15.939], [-6.511, 6.901, 16.74], [0.024, 9.088, 16.431], [-0.43, 1.832, 16.578], [-2.396, 8.28, 16.401], [2.677, 7.748, 17.234], [-3.845, 5.556, 17.522], [-2.055, 11.054, 18.105], [0.089, 4.658, 18.219], [-4.841, 8.799, 18.537], [-2.762, 2.287, 18.664], [-0.979, 7.834, 19.194], [-7.501, 5.717, 19.324], [-2.31, 5.162, 20.156], [-4.45, 11.653, 20.026], [-4.862, 4.261, 20.148], [1.716, 6.561, 20.046], [1.756, 3.966, 20.938], [-0.45, 10.257, 21.004], [-0.778, 3.137, 20.968], [-2.889, 9.433, 20.996], [2.3, 9.052, 21.778], [-4.303, 6.815, 21.803], [-6.856, 3.694, 22.459], [-0.344, 6.029, 22.397], [-5.282, 10.161, 22.85], [-3.206, 3.552, 22.882], [-1.43, 9.066, 23.899], [0.738, 2.71, 23.686], [-2.83, 6.414, 24.504], [3.808, 8.652, 24.645], [-5.268, 5.516, 24.461], [1.394, 7.913, 24.458]]}, "structure_relaxed_in_r2scan": {"lattice_angstrom": [[4.319, 8.638, 0.0], [-8.638, 4.319, 0.0], [-2.642, 1.53, 42.148]], "species": ["Ge", "Ge", "Ge", "Ge", "La", "La", "La", "In", "La", "La", "As", "As", "As", "La", "As", "As", "In", "La", "La", "In", "La", "In", "As", "As", "As", "As", "In", "In", "In", "In", "In", "As", "As", "As", "As", "As", "In", "In", "In", "In", "In", "As", "As", "As", "As", "As", "In", "In", "In", "In", "In", "As", "As", "As", "As", "As", "In", "In", "In", "In", "In", "As", "As", "As", "As", "As", "In", "In", "In", "In", "In", "As", "As", "As", "As", "As", "In", "In", "In", "In", "In", "As", "As", "As", "As", "As", "In", "In", "In", "In", "In", "La", "La", "As", "As", "As", "As", "As", "La", "La", "La", "As", "La", "La", "La", "Ge", "Ge", "Ge", "Ge", "Ge", "Ge", "Ge", "Ge", "La", "La", "La", "La", "La", "La", "La", "La", "Ge", "Ge", "Ge", "Ge", "Ge", "Ge", "Ge", "Ge", "La", "La", "La", "La", "La", "La", "La", "La", "Ge", "Ge", "Ge", "Ge"], "cartesian_positions_angstrom": [[-4.755, 8.318, -16.946], [-2.686, 1.595, -16.849], [1.292, 3.022, -16.867], [-0.856, 9.444, -16.585], [-2.232, 6.69, -15.947], [0.021, 0.45, -15.605], [-4.289, 3.465, -15.055], [-5.475, 6.486, -14.971], [-3.43, 9.76, -14.55], [0.588, 4.835, -14.383], [2.631, 7.034, -14.118], [-1.525, 2.776, -13.548], [-6.707, 4.176, -13.359], [0.716, 9.011, -13.666], [-1.694, 7.246, -13.068], [-5.777, 8.001, -12.829], [-1.498, 11.107, -11.464], [-4.101, 5.773, -11.825], [0.622, 2.035, -11.411], [-2.843, 2.597, -11.164], [-5.147, 10.669, -11.314], [-2.148, 8.465, -10.59], [2.32, 8.863, -10.173], [1.877, 4.332, -9.89], [-2.178, 4.727, -9.758], [-6.322, 4.474, -9.76], [-0.011, 8.604, -8.696], [-4.422, 8.439, -8.63], [0.033, -0.004, -8.32], [-0.054, 4.426, -8.188], [-4.234, 4.285, -8.143], [0.012, 10.648, -6.877], [-4.323, 6.532, -6.808], [-4.32, 10.672, -6.975], [-0.012, 2.163, -6.827], [0.002, 6.636, -6.83], [2.16, 6.478, -5.344], [-2.16, 2.16, -5.344], [-2.16, 6.478, -5.344], [-2.16, 10.797, -5.344], [-6.478, 6.478, -5.344], [2.16, 8.638, -3.818], [-2.16, 4.319, -3.818], [-2.16, 8.638, -3.818], [-6.478, 4.319, -3.818], [2.16, 4.319, -3.818], [-4.319, 8.638, -2.29], [0.0, 0.0, -2.29], [0.0, 4.319, -2.29], [0.0, 8.638, -2.29], [-4.319, 4.319, -2.29], [-4.319, 10.797, -0.764], [0.0, 2.16, -0.764], [0.0, 6.478, -0.764], [-4.319, 2.16, -0.764], [-4.319, 6.478, -0.764], [-2.16, 6.478, 0.764], [-2.16, 10.797, 0.764], [-6.478, 6.478, 0.764], [2.16, 6.478, 0.764], [-2.16, 2.16, 0.764], [-2.16, 8.638, 2.29], [-6.478, 4.319, 2.29], [2.16, 4.319, 2.29], [2.16, 8.638, 2.29], [-2.16, 4.319, 2.29], [0.0, 4.319, 3.818], [0.0, 8.638, 3.818], [-4.319, 4.319, 3.818], [-4.319, 8.638, 3.818], [4.319, 8.638, 3.818], [0.0, 6.478, 5.344], [-4.319, 2.16, 5.344], [-4.319, 6.478, 5.344], [-4.319, 10.797, 5.344], [0.0, 2.16, 5.344], [-6.452, 6.521, 6.87], [2.119, 6.437, 6.902], [-2.162, 2.188, 6.845], [-2.16, 6.54, 6.834], [-2.136, 10.822, 6.877], [2.123, 8.662, 8.367], [2.046, 4.263, 8.481], [-2.038, 8.627, 8.463], [-2.324, 4.407, 8.439], [-6.458, 4.357, 8.482], [-4.316, 9.475, 9.568], [-0.322, 3.076, 9.577], [-4.379, 12.326, 9.757], [0.14, 9.343, 9.982], [-4.383, 3.524, 9.982], [-1.919, 6.37, 10.91], [-6.368, 6.48, 11.132], [-3.842, 8.416, 11.952], [0.192, 4.519, 11.993], [-8.427, 4.427, 12.263], [0.42, 8.25, 12.397], [-4.159, 4.548, 12.429], [2.863, 6.249, 12.782], [-1.781, 2.361, 13.35], [-1.57, 10.105, 13.469], [1.231, 3.375, 14.006], [-4.37, 7.029, 14.423], [-0.425, 6.324, 14.724], [-7.112, 4.505, 14.857], [-3.954, 10.274, 15.571], [-4.311, 3.017, 15.702], [2.249, 5.11, 15.776], [-1.916, 3.873, 15.919], [-6.523, 6.863, 16.727], [0.009, 9.083, 16.411], [-0.432, 1.779, 16.58], [-2.385, 8.245, 16.42], [2.654, 7.708, 17.289], [-3.797, 5.581, 17.528], [-2.049, 11.064, 18.094], [0.088, 4.644, 18.216], [-4.862, 8.754, 18.558], [-2.775, 2.285, 18.647], [-0.978, 7.873, 19.276], [-7.51, 5.706, 19.364], [-2.31, 5.159, 20.193], [-4.439, 11.617, 20.072], [-4.851, 4.283, 20.172], [1.696, 6.511, 20.096], [1.715, 3.991, 20.988], [-0.465, 10.358, 21.035], [-0.81, 3.143, 21.016], [-2.95, 9.559, 21.01], [2.256, 9.045, 21.785], [-4.307, 6.867, 21.804], [-6.88, 3.796, 22.536], [-0.365, 6.057, 22.478], [-5.338, 10.208, 22.977], [-3.212, 3.607, 22.969], [-1.472, 9.182, 23.854], [0.706, 2.799, 23.764], [-2.856, 6.541, 24.594], [3.741, 8.76, 24.705], [-5.277, 5.632, 24.519], [1.334, 8.017, 24.582]]}}, {"contact_face": "(001)", "contact_strains_percent": [-0.7, -1.6], "area_angstrom2": 93.3, "formula": "As41Ge30In35La39", "electron_barrier_eV": -0.79, "hole_barrier_eV": 1.04, "interface_energy_J_per_m2": -0.42, "rough_electron_barriers_at_the_semiconductors_upper_and_lower_faces_from_the_field_in_its_middle_eV": [-0.55, -1.03], "depth_of_the_deepest_atom_whose_bonding_differs_from_the_bulks_angstrom": 4.5, "k_mesh": [4, 4, 1], "largest_force_eV_per_angstrom": 0.11, "relaxation_settled": true, "thickest_mixed_layer_angstrom": 2.4, "contact_atoms": 69, "contact_atoms_over_3.6_angstrom_from_the_semiconductors": 50, "structure_from_the_learned_potential": {"lattice_angstrom": [[4.319, 8.638, 0.0], [-8.638, 4.319, 0.0], [-3.131, 2.05, 43.328]], "species": ["Ge", "Ge", "Ge", "Ge", "Ge", "Ge", "La", "La", "La", "La", "La", "La", "As", "As", "As", "As", "As", "La", "La", "In", "In", "In", "In", "In", "As", "As", "As", "As", "As", "In", "In", "In", "In", "In", "As", "As", "As", "As", "As", "In", "In", "In", "In", "In", "As", "As", "As", "As", "As", "In", "In", "In", "In", "In", "As", "As", "As", "As", "As", "In", "In", "In", "In", "In", "As", "As", "As", "As", "As", "In", "In", "In", "In", "In", "As", "As", "As", "As", "As", "In", "In", "In", "In", "In", "La", "As", "As", "As", "As", "As", "As", "La", "La", "La", "La", "La", "La", "Ge", "Ge", "Ge", "Ge", "Ge", "Ge", "La", "La", "La", "La", "La", "La", "Ge", "Ge", "Ge", "Ge", "Ge", "Ge", "La", "La", "La", "La", "La", "La", "Ge", "Ge", "Ge", "Ge", "Ge", "Ge", "La", "La", "La", "La", "La", "La", "Ge", "Ge", "Ge", "Ge", "Ge", "Ge", "La", "La", "La", "La", "La", "La"], "cartesian_positions_angstrom": [[2.392, 8.126, -14.448], [-1.829, 6.492, -14.396], [-6.176, 5.247, -14.328], [-1.034, 4.078, -13.862], [-5.41, 9.959, -13.797], [-5.355, 2.82, -13.732], [-2.635, 8.975, -12.827], [-3.874, 12.411, -12.371], [0.639, 6.651, -12.264], [-2.654, 1.843, -12.181], [-6.891, 7.492, -12.079], [-3.845, 5.148, -12.077], [-0.835, 4.323, -10.93], [-0.599, 8.862, -10.759], [-4.21, 7.949, -10.682], [2.682, 8.189, -10.217], [-6.47, 4.733, -10.119], [-2.341, 10.558, -9.175], [-2.024, 6.626, -9.101], [-4.088, 4.238, -8.807], [0.576, 4.295, -8.563], [0.096, 0.272, -8.396], [0.746, 8.639, -8.473], [-5.243, 8.466, -8.324], [0.0, 10.8, -7.051], [-4.304, 6.335, -6.95], [-4.332, 10.803, -6.976], [-0.025, 2.329, -6.861], [0.073, 6.486, -6.971], [2.16, 6.478, -5.344], [-2.16, 2.16, -5.344], [-2.16, 6.478, -5.344], [-2.16, 10.797, -5.344], [-6.478, 6.478, -5.344], [2.16, 8.638, -3.818], [-2.16, 4.319, -3.818], [-2.16, 8.638, -3.818], [-6.478, 4.319, -3.818], [2.16, 4.319, -3.818], [-4.319, 8.638, -2.29], [0.0, 0.0, -2.29], [0.0, 4.319, -2.29], [0.0, 8.638, -2.29], [-4.319, 4.319, -2.29], [-4.319, 10.797, -0.764], [0.0, 2.16, -0.764], [0.0, 6.478, -0.764], [-4.319, 2.16, -0.764], [-4.319, 6.478, -0.764], [-2.16, 6.478, 0.764], [-2.16, 10.797, 0.764], [-6.478, 6.478, 0.764], [2.16, 6.478, 0.764], [-2.16, 2.16, 0.764], [-2.16, 8.638, 2.29], [-6.478, 4.319, 2.29], [2.16, 4.319, 2.29], [2.16, 8.638, 2.29], [-2.16, 4.319, 2.29], [0.0, 4.319, 3.818], [0.0, 8.638, 3.818], [-4.319, 4.319, 3.818], [-4.319, 8.638, 3.818], [4.319, 8.638, 3.818], [0.0, 6.478, 5.344], [-4.319, 2.16, 5.344], [-4.319, 6.478, 5.344], [-4.319, 10.797, 5.344], [0.0, 2.16, 5.344], [-6.45, 6.428, 6.844], [2.17, 6.539, 6.833], [-2.158, 2.287, 6.824], [-2.175, 6.447, 6.897], [-2.194, 10.805, 6.869], [-6.516, 4.294, 8.448], [-2.247, 8.619, 8.438], [-2.242, 4.309, 8.502], [2.196, 8.782, 8.432], [-6.414, 8.635, 8.452], [0.126, 1.211, 9.772], [-0.075, 8.814, 9.898], [-0.051, 4.133, 10.011], [-4.432, 3.809, 10.04], [-4.26, 7.947, 10.076], [2.894, 6.588, 10.418], [0.148, 6.692, 11.509], [-4.177, 5.855, 11.679], [-0.546, 10.443, 11.971], [-4.16, 12.837, 12.007], [-4.986, 8.941, 12.609], [-0.806, 3.16, 12.851], [-2.23, 7.623, 13.351], [-6.682, 6.246, 13.442], [1.965, 9.152, 13.515], [-3.502, 3.869, 13.784], [-3.261, 11.005, 13.93], [0.947, 5.288, 13.957], [-0.754, 2.939, 15.348], [-0.669, 10.084, 15.334], [-5.007, 8.694, 15.37], [-4.184, 6.247, 15.769], [0.11, 7.683, 15.782], [0.116, 0.438, 15.864], [2.828, 6.721, 17.236], [-5.773, 3.852, 17.222], [-1.495, 5.318, 17.235], [-2.667, 1.549, 17.294], [-6.953, 7.314, 17.263], [-2.623, 8.75, 17.249], [-4.164, 6.139, 18.579], [0.161, 7.567, 18.61], [-8.474, 4.692, 18.537], [-5.022, 8.724, 19.346], [-0.714, 10.159, 19.374], [-0.717, 2.995, 19.348], [-3.41, 3.867, 20.663], [0.921, 5.307, 20.664], [-3.41, 11.062, 20.655], [2.092, 8.978, 20.672], [-6.547, 6.1, 20.66], [-2.228, 7.533, 20.673], [-5.028, 8.744, 22.007], [-0.717, 10.193, 22.006], [-0.713, 2.99, 21.996], [-4.166, 6.152, 22.75], [0.162, 7.586, 22.759], [-8.482, 4.707, 22.742], [2.856, 6.707, 24.096], [-5.791, 3.832, 24.085], [-1.468, 5.267, 24.089], [-2.647, 1.605, 24.094], [-6.968, 7.356, 24.09], [-2.646, 8.792, 24.092], [-4.167, 6.144, 25.402], [0.163, 7.589, 25.394], [-8.482, 4.727, 25.393], [-5.022, 8.723, 26.19], [-0.733, 10.228, 26.173], [-0.702, 3.016, 26.17], [-3.375, 3.857, 27.578], [0.919, 5.283, 27.521], [-3.409, 11.062, 27.499], [2.082, 9.057, 27.455], [-6.546, 6.088, 27.519], [-2.223, 7.514, 27.489]]}, "structure_relaxed_in_r2scan": {"lattice_angstrom": [[4.319, 8.638, 0.0], [-8.638, 4.319, 0.0], [-3.17, 2.077, 43.354]], "species": ["Ge", "Ge", "Ge", "Ge", "Ge", "Ge", "La", "La", "La", "La", "La", "La", "As", "As", "As", "As", "As", "La", "La", "In", "In", "In", "In", "In", "As", "As", "As", "As", "As", "In", "In", "In", "In", "In", "As", "As", "As", "As", "As", "In", "In", "In", "In", "In", "As", "As", "As", "As", "As", "In", "In", "In", "In", "In", "As", "As", "As", "As", "As", "In", "In", "In", "In", "In", "As", "As", "As", "As", "As", "In", "In", "In", "In", "In", "As", "As", "As", "As", "As", "In", "In", "In", "In", "In", "La", "As", "As", "As", "As", "As", "As", "La", "La", "La", "La", "La", "La", "Ge", "Ge", "Ge", "Ge", "Ge", "Ge", "La", "La", "La", "La", "La", "La", "Ge", "Ge", "Ge", "Ge", "Ge", "Ge", "La", "La", "La", "La", "La", "La", "Ge", "Ge", "Ge", "Ge", "Ge", "Ge", "La", "La", "La", "La", "La", "La", "Ge", "Ge", "Ge", "Ge", "Ge", "Ge", "La", "La", "La", "La", "La", "La"], "cartesian_positions_angstrom": [[2.428, 8.087, -14.522], [-1.837, 6.552, -14.433], [-6.125, 5.202, -14.387], [-1.031, 4.101, -13.817], [-5.372, 9.96, -13.799], [-5.31, 2.782, -13.73], [-2.623, 8.982, -12.823], [-3.852, 12.442, -12.416], [0.631, 6.664, -12.34], [-2.641, 1.854, -12.15], [-6.871, 7.494, -12.13], [-3.775, 5.2, -12.148], [-0.816, 4.318, -10.924], [-0.594, 8.854, -10.709], [-4.211, 7.965, -10.634], [2.685, 8.076, -10.21], [-6.452, 4.764, -10.128], [-2.393, 10.558, -9.2], [-1.998, 6.623, -9.129], [-4.095, 4.256, -8.803], [0.533, 4.315, -8.521], [0.117, 0.296, -8.434], [0.799, 8.676, -8.449], [-5.285, 8.475, -8.285], [-0.018, 10.823, -7.024], [-4.304, 6.341, -6.908], [-4.324, 10.81, -6.946], [-0.025, 2.32, -6.831], [0.048, 6.528, -6.928], [2.16, 6.478, -5.344], [-2.16, 2.16, -5.344], [-2.16, 6.478, -5.344], [-2.16, 10.797, -5.344], [-6.478, 6.478, -5.344], [2.16, 8.638, -3.818], [-2.16, 4.319, -3.818], [-2.16, 8.638, -3.818], [-6.478, 4.319, -3.818], [2.16, 4.319, -3.818], [-4.319, 8.638, -2.29], [0.0, 0.0, -2.29], [0.0, 4.319, -2.29], [0.0, 8.638, -2.29], [-4.319, 4.319, -2.29], [-4.319, 10.797, -0.764], [0.0, 2.16, -0.764], [0.0, 6.478, -0.764], [-4.319, 2.16, -0.764], [-4.319, 6.478, -0.764], [-2.16, 6.478, 0.764], [-2.16, 10.797, 0.764], [-6.478, 6.478, 0.764], [2.16, 6.478, 0.764], [-2.16, 2.16, 0.764], [-2.16, 8.638, 2.29], [-6.478, 4.319, 2.29], [2.16, 4.319, 2.29], [2.16, 8.638, 2.29], [-2.16, 4.319, 2.29], [0.0, 4.319, 3.818], [0.0, 8.638, 3.818], [-4.319, 4.319, 3.818], [-4.319, 8.638, 3.818], [4.319, 8.638, 3.818], [0.0, 6.478, 5.344], [-4.319, 2.16, 5.344], [-4.319, 6.478, 5.344], [-4.319, 10.797, 5.344], [0.0, 2.16, 5.344], [-6.448, 6.42, 6.874], [2.165, 6.513, 6.854], [-2.16, 2.279, 6.851], [-2.169, 6.437, 6.91], [-2.188, 10.813, 6.888], [-6.524, 4.294, 8.452], [-2.233, 8.615, 8.409], [-2.252, 4.317, 8.499], [2.18, 8.753, 8.415], [-6.436, 8.628, 8.426], [0.074, 1.236, 9.736], [-0.08, 8.796, 9.911], [-0.048, 4.14, 10.026], [-4.446, 3.794, 10.078], [-4.256, 7.965, 10.08], [2.917, 6.556, 10.442], [0.154, 6.665, 11.485], [-4.16, 5.867, 11.667], [-0.552, 10.429, 11.982], [-4.159, 12.842, 11.969], [-4.972, 8.937, 12.665], [-0.812, 3.187, 12.808], [-2.195, 7.592, 13.399], [-6.638, 6.251, 13.477], [1.962, 9.122, 13.515], [-3.502, 3.87, 13.791], [-3.263, 11.034, 13.957], [0.949, 5.31, 13.988], [-0.723, 2.9, 15.308], [-0.668, 10.07, 15.276], [-4.991, 8.69, 15.336], [-4.166, 6.224, 15.786], [0.115, 7.637, 15.815], [0.108, 0.434, 15.897], [2.834, 6.691, 17.26], [-5.767, 3.824, 17.227], [-1.477, 5.254, 17.273], [-2.676, 1.581, 17.28], [-6.976, 7.341, 17.255], [-2.624, 8.771, 17.266], [-4.184, 6.162, 18.591], [0.154, 7.587, 18.609], [-8.483, 4.714, 18.553], [-5.015, 8.701, 19.369], [-0.712, 10.151, 19.397], [-0.71, 2.972, 19.36], [-3.415, 3.901, 20.654], [0.908, 5.337, 20.663], [-3.419, 11.094, 20.658], [2.089, 8.988, 20.674], [-6.553, 6.104, 20.67], [-2.231, 7.529, 20.671], [-5.024, 8.727, 21.991], [-0.707, 10.169, 22.0], [-0.705, 2.96, 22.0], [-4.17, 6.159, 22.768], [0.154, 7.609, 22.764], [-8.5, 4.732, 22.755], [2.858, 6.677, 24.09], [-5.786, 3.805, 24.095], [-1.466, 5.247, 24.104], [-2.649, 1.615, 24.113], [-6.966, 7.359, 24.095], [-2.653, 8.798, 24.094], [-4.184, 6.186, 25.382], [0.143, 7.619, 25.371], [-8.485, 4.737, 25.38], [-5.016, 8.695, 26.178], [-0.739, 10.234, 26.191], [-0.7, 3.04, 26.19], [-3.383, 3.883, 27.622], [0.911, 5.336, 27.512], [-3.432, 11.104, 27.51], [2.096, 8.997, 27.449], [-6.549, 6.076, 27.501], [-2.238, 7.512, 27.482]]}}], "notes_on_the_results": {"notes": ["in cells 1 and 2 the two interfaces together are rich in the semiconductor's anions, as the search could choose among a face's endings and add atoms; a real contact with fewer to draw on could have another barrier", "at electron barriers under 0.11 eV the Fermi level is inside r²SCAN's own conduction band, whose electrons may hold the barrier up", "in all of its cells the two crystals have mixed, so the interface isn't abrupt: the barrier there is that of the mixed layer found, and not of the contact's own crystal and face, and the interface energy includes the heat of that reaction, as far as this thin cell and short search let it go", "the search could add or remove atoms at the chemical potentials given, as if from a reservoir, and the interface energy includes what that gained; had the two crystals been their only source, with pure elements left over, the same cells would give 0.36 J/m², or less if those elements reacted in turn"]}, "run_times": ["structure search with the learned potential PET-MAD, 2 runs (141 to 145 atoms): 847 to 959 s each on 16 vCPUs (AMD EPYC).", "r²SCAN relaxation in our DFT code, 2 runs (141 to 145 atoms): 281 to 782 s each on 16 vCPUs (Intel Xeon).", "r²SCAN single point in our DFT code (141 atoms): 1,352 s on 60 vCPUs (Intel Xeon).", "r²SCAN single point in our DFT code (145 atoms): 474 s on 60 vCPUs (Intel Xeon)."]}